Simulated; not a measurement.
{"formula": "Sr2Au3", "space_group": "R-3m", "property": "Bader charges", "method": {"name": "r²SCAN, with Bader's analysis of the density", "program": "our DFT code", "known_error": "In our tests on over 100 crystals, our DFT code's and VASP's mean charges of an element differed by 0.01 e in the median, and by about 0.3 e at most, in perchlorates, where our DFT code's match a calculation with all the electrons."}, "notes": ["Sites are numbered by element in the order of the structure's list, and are given only where an element's atoms differ by 0.05 e or more.", "A Bader charge is not an oxidation state: in a salt it's usually smaller, and in an alloy it also counts how the atoms share the space.", "Our own script averages the atoms' charges, and gives any maximum of the density on a bond between two like atoms of a non-metal or metalloid to those atoms.", "Electrons between the atoms, as in an electride, count as an atom's unless the density has a maximum there.", "The values leave out spin–orbit coupling."], "values": {"mean_charges_e": {"Sr": 1.43, "Au": -0.95}, "charges_of_unlike_sites_e": {"Au1": -1.3, "Au2": -0.78}, "mean_basin_volumes_Å3": {"Sr": 20.1, "Au": 33.7}}, "structure": {"cell": {"a": 4.725, "c": 21.955}, "sites": [["Sr", "6c", 0, 0, 0.4124], ["Au", "3a", 0, 0, 0], ["Au", "6c", 0, 0, 0.162]], "relaxed_in": "r²SCAN", "starting_structure": "a calculated one from the Alexandria database"}, "ground_state": {"method": "r²SCAN", "program": "our DFT code", "energy_above_hull_meV_per_atom": 51, "magnetic_order": "none"}, "notes_on_the_results": {"notes": ["The remaining notes are on the crystal's structure and ground state.", "Another structure of this formula, one from Alexandria in space group Cmcm, lies 41 meV per atom below the crystal."]}, "run_times": {"this_property": ["Our DFT code, r²SCAN single point with Bader charges (5 atoms, 784 k-points): 19 s on 4 vCPUs (Intel Xeon)."]}}